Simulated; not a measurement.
{"material": "amorphous Si₁₄As₉Te₇₁S₆", "nominal_atomic_percent": {"As": 9.0, "S": 6.0, "Si": 14.0, "Te": 71.0}, "how_its_cells_were_made": "A learned potential (a NEP) cooled 6 melts of about 100 atoms (starting temperature 1200 K) at 0.7 K/ps, under 0.3 GPa, and another, PET-MAD, annealed them. VASP, in r²SCAN+rVV10 without spin, then relaxed each glass's atoms and volume at 0 K. The melts were cooled under a load, which was chosen to bring six trial glasses near their measured densities. So fast a quench leaves more disorder than a real glass has, and the composition may really crystallise or unmix.", "cells": 6, "density": {"method": "The volume that VASP's r²SCAN+rVV10 gave after the learned potential's quench.", "known_error": "It was about 4% under the measured density in 32 chalcogenide glasses and films.", "g_per_cm3": 4.95}, "thermal_conductivity": {"method": "Calculated by the harmonic theory of Allen and Feldman, in r²SCAN+rVV10 without spin, by our plane-wave PAW DFT code. That relaxed each cell's atoms again at its volume, to 0.003 eV/Å, and found its force constants by perturbation theory, at 300 eV and Γ. They were interpolated to 4×4×4 wavevectors. The long-ranged forces of the Born charges are left out in every cell, where the filled and empty levels at that k-point, which may be a defect's, lie within 0.5 eV, and the levels there are smeared by 0.05 eV. A mode's diffusivity sums its couplings to the others by the heat flux, and we gave that sum's delta function a Gaussian's standard deviation of 0.3 to 0.31 meV, which is four spacings of the lower half of the modes. The modes have Bose–Einstein statistics, and the structure is frozen at every temperature. Anharmonicity, the long free paths of sound waves, any electrons' heat and a film's interfaces are left out.", "known_error": "It usually reads low, and it failed its check on changes. For about 35 chalcogenide glasses and films at room temperature, it gave a median of about 0.75 of the measured value, and 0.6 to 1.15 for eight in ten. Most bulk selenides read about 0.7, as did Ge₂Sb₂Te₅, the best-measured film, while one laboratory's films and two Te-rich glasses mostly read high. It followed the changes among bulk Ge–Ga–Se glasses, but among like tellurides it did worse than assuming none. Other temperatures are unchecked, and many such glasses soften or crystallise below 600 K.", "numerical_tests": "In tests on about ten chalcogenide cells, another k-point moved the value at 300 K by up to 4%, and the recommended 500 eV by about 1% at most. Leaving out the Born charges' forces lowered it by 2 to 6%. VASP's force constants, with our own sum, gave 7% more in one cell. Twice the atoms moved GeSe₂'s by −1 ± 3%.", "cautions": ["Some of these results are doubtful; see the notes after them."], "at_300_k_w_per_m_k": 0.116, "its_standard_error_over_the_cells": 0.002, "by_cell_at_300_k_w_per_m_k": {"1": 0.113, "2": 0.113, "3": 0.118, "4": 0.108, "5": 0.119, "6": 0.124}, "thermal_diffusivity_at_300_k_mm2_per_s": 0.102, "by_temperature_w_per_m_k": {"100 K": 0.11, "150 K": 0.113, "200 K": 0.115, "250 K": 0.116, "300 K": 0.116, "400 K": 0.116, "500 K": 0.116, "600 K": 0.117}, "notes_on_the_results": {"cautions": ["In cell 2, some interpolated modes away from Γ are imaginary, and are left out."]}}, "minimum_thermal_conductivity": {"method": "Cahill and Pohl's formula, for comparison, with the speeds of sound from Voigt's averages of VASP's r²SCAN+rVV10 elastic constants. For those a learned potential proposed how the ions follow a strain.", "known_error": "It reads high. For about 35 chalcogenides, the value at 300 K was a median 1.3 times the measured one, and 1.1 to 2.1 for eight in ten. Such cells' Young's moduli average about 14% under the measured ones, so the speeds are probably a little low.", "longitudinal_and_transverse_speeds_km_per_s": [2.19, 1.21], "at_300_k_w_per_m_k": 0.24, "at_high_temperature_w_per_m_k": 0.24}, "thermodynamics": {"method": "Our harmonic sums over the same r²SCAN+rVV10 modes of our DFT code, at constant volume.", "known_error": "They weren't checked against measurements. They leave out anharmonicity, expansion, the glass transition and the configurational entropy.", "heat_capacity_j_per_g_k": {"100 K": 0.178, "150 K": 0.203, "200 K": 0.216, "250 K": 0.224, "300 K": 0.229, "400 K": 0.234, "500 K": 0.237, "600 K": 0.238}, "vibrational_entropy_at_300_k_j_per_k_and_mole_of_atoms": 45.2, "zero_point_energy_mev_per_atom": 25.3}, "vibrations": {"method": "Our sums over the same harmonic r²SCAN+rVV10 modes and Allen–Feldman diffusivities of our DFT code, with the cells pooled. A participation ratio is 1 where all atoms share a mode's energy equally.", "known_error": "They weren't checked against measurements. In four cells of various glasses, VASP's wavenumbers agreed within about 5 cm⁻¹ (root mean square). So small a cell describes the lowest band poorly, and overstates a localised mode's participation ratio.", "columns": ["per cent of the modes", "their mean diffusivity in mm²/s", "per cent of the conductivity at 300 K", "their mean participation ratio at Γ"], "by_wavenumber_per_cm": {"0 to 50": [23.0, 0.251, 59.4, 0.4], "50 to 100": [30.1, 0.111, 34.3, 0.35], "100 to 150": [14.3, 0.027, 3.9, 0.14], "150 to 200": [13.6, 0.014, 1.9, 0.09], "200 to 250": [4.5, 0.003, 0.1, 0.04], "250 to 300": [0.7, 0.001, 0.0, 0.05], "300 to 350": [4.4, 0.005, 0.2, 0.04], "350 to 400": [5.0, 0.006, 0.2, 0.04], "400 to 450": [1.5, 0.001, 0.0, 0.04], "450 to 500": [1.6, 0.002, 0.0, 0.04], "500 to 550": [1.2, 0.001, 0.0, 0.04], "550 to 600": [0.2, 0.0, 0.0, 0.04]}}, "run_times": ["r²SCAN+rVV10 relaxation, perturbation theory and Allen–Feldman sums in our DFT code, 6 runs (97 to 102 atoms): 862 to 3,010 s each on 16 vCPUs (AMD EPYC)."]}